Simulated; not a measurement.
{"formula": "Sc2VRu3", "space_group": "Cmmm", "property": "relaxed structure and formation energy", "method": {"name": "r²SCAN", "program": "dft", "known_error": "On alloys and other crystals with few anions or none in our tests, it missed measured formation enthalpies by 0.05 eV per atom and volumes by 1.5% on average. Its competing phases and elements may have used any of our builds. Put on one zero, their energies agreed within 0.13 meV per atom in nine of ten, but about one magnetic run in fifty ended in another state."}, "notes": ["A learned potential took the relaxation's first steps, and DFT finished it. No distortion of lower symmetry was looked for, except any that an order of spins or orbitals brings, so the crystal may be unstable against one.", "The hull is built from a list of measured and predicted phases of these elements, in the same method. Most of those were relaxed by a learned potential and then loosely by DFT, which in a few left the potential's cell as it was.", "In our tests the cohesive energies of 22 transition metals missed by 0.4 eV per atom on average, and a compound carries its elements' errors in proportion.", "The states at the Fermi level are averaged over about 0.1 eV.", "A label such as Sc1 counts that element's sites, in the structure's order.", "The formation energy is relative to hcp Sc (ferromagnetic in r²SCAN, unlike the real metal; the moments lower that metal by about 40 meV per Sc atom), bcc V and hcp Ru.", "Our list of phases has no other structure of this formula, so none was compared."], "values": {"formation_energy_eV_per_atom": -0.554, "energy_above_hull_meV_per_atom": 0, "cohesive_energy_eV_per_atom": 5.82, "band_gap_eV": 0.0, "states_at_fermi_level_per_eV_per_atom": 0.31, "unenhanced_sommerfeld_coefficient_mJ_per_K2_per_mol_of_atoms": 0.72, "density_g_per_cm3": 8.06, "volume_Å3_per_atom": 15.25, "magnetic_order": "none", "dimensions_of_bonding": 3, "is_polar": false, "nearest_neighbours_Å": {"V–Ru": 2.57, "Sc–Ru": 2.66}, "neighbours": {"Sc1": "8 Ru (4 at 2.76 and 4 at 2.84 Å) and 6 Sc (4 at 3.11 and 2 at 3.15 Å)", "Sc2": "8 Ru (4 at 2.66 and 4 at 2.70 Å), 4 V at 3.12 Å and 2 Sc at 3.15 Å", "Sc3": "8 Ru (2 at 2.73, 2 at 2.75 and 4 at 2.78 Å), 4 Sc (2 at 3.11 and 2 at 3.12 Å) and 2 V at 3.15 Å", "V": "8 Ru (2 at 2.57, 4 at 2.64 and 2 at 2.66 Å), 2 V at 3.10 Å and 4 Sc (2 at 3.12 and 2 at 3.15 Å)", "Ru1": "6 Sc (2 at 2.66, 2 at 2.75 and 2 at 2.76 Å), 2 V at 2.66 Å and 5 Ru (1 at 2.98 and 4 at 3.16 Å)", "Ru2": "3 V (1 at 2.57 and 2 at 2.64 Å), 5 Sc at 2.70 to 2.84 Å and 5 Ru (1 at 2.90, 2 at 3.01 and 2 at 3.16 Å)"}, "lowest_mixture_of_other_formulas": [{"formula": "Sc3VRu4", "space_group": "R-3m", "share_of_atoms": 0.667, "formation_energy_eV_per_atom": -0.55, "structure_is_by_analogy": true}, {"formula": "ScVRu2", "space_group": "P4/mmm", "share_of_atoms": 0.333, "formation_energy_eV_per_atom": -0.522, "structure_is_from": "OQMD"}], "energy_above_that_mixture_meV_per_atom": -13}, "structure": {"cell": {"a": 4.402, "b": 13.188, "c": 6.304}, "sites": [["Sc", "2a", 0, 0, 0], ["Sc", "2d", 0, 0, 0.5], ["Sc", "4i", 0, 0.3338, 0], ["V", "4j", 0, 0.3327, 0.5], ["Ru", "4l", 0, 0.5, 0.2636], ["Ru", "8n", 0, 0.1723, 0.2697]], "relaxed_in": "r²SCAN", "before_relaxation": {"source": "a calculated one from the Alexandria database", "space_group": "Cmmm", "cell": {"a": 4.428, "b": 13.263, "c": 6.335}, "sites": [["Sc", "2a", 0, 0, 0], ["Sc", "2d", 0, 0, 0.5], ["Sc", "4i", 0, 0.3338, 0], ["V", "4j", 0, 0.3328, 0.5], ["Ru", "4l", 0, 0.5, 0.2629], ["Ru", "8n", 0, 0.172, 0.2688]]}}, "notes_on_the_results": {"notes": ["The relaxed crystal is itself among the listed phases, one from Alexandria.", "No lower state came from starting with parallel or opposed spins."]}, "run_times": {"relaxation_and_ground_state": ["The learned potential PET-OMat, first guess at the structure, which DFT may not use (12 atoms): 12 s on 4 vCPUs (AMD EPYC).", "r²SCAN single point, 8 runs (12 atoms): from 11 s (192 k-points, light settings) to 31 s (200 k-points, spin-polarised, light settings) on 4 vCPUs (AMD EPYC), summing to 2.9 min.", "r²SCAN single point, 4 runs (24 atoms, 96 k-points, spin-polarised, light settings): 18 to 23 s each on 16 vCPUs (AMD EPYC), summing to 85 s.", "r²SCAN relaxation, 2 runs (12 atoms): 13 s (192 k-points, 5 steps) and 15 s (480 k-points, 4 steps) on 16 vCPUs (AMD EPYC).", "r²SCAN single point with band energies (12 atoms, 270 k-points, bands at 214 k-points): 18 s on 16 vCPUs (AMD EPYC).", "Together these used 47 vCPU-minutes."]}}